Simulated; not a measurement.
{"series": "Thermal ALD on ScSi(010) from ScCp2Cl", "what_changes": "the co-reactant", "about": "These values are gathered from the members' own records, and the series may have further members that aren't given here. A pair of members is compared in the methods that have both. The methods disagree on it if two put it in opposite orders, each by more than any stated margin, and it's otherwise too close to tell if one is within that margin. Signs are counted likewise. A percentage is null where the mean size is within the margin. Agreement between methods doesn't show that they're right.", "quantities": [{"quantity": "the lowest temperature at which the film grows, limited or not, in K"}, {"quantity": "the width of the film's window of self-limited growth up to 400 °C, in K (25 for each temperature in it)", "methods_and_checks": ["Our own mean-field simulations of thermal ALD on one face of the film, every 25 °C from 50 to 650 °C, with rate constants from plane-wave DFT: rev-vdW-DF2's structures and vibrations, and each functional's single points. Doses are 10 Pa of the precursor for 2 s and 100 Pa of each co-reactant for 10 s. optB88-vdW is close kin to rev-vdW-DF2, and RPBE has no dispersion, which can give a molecule a false barrier to landing. The model has only the film's own surface and buries free carbon only where a quantity says so, so it can miss the decomposition that ends a real window. It assumes that by-products never return, so that an uphill cycle can run, that a dose of Si or B limits itself, and that just one layer of a compound film can react in a cycle, and mixes freely. It also assumes that H and a co-reactant's own species don't crowd the precursor's, though in DFT's layers they do. Many windows rest on that, so a note gives rev-vdW-DF2's value with shared crowding where it differs. Each cycle has its own list of steps, whose choice can change a carbon-bearing precursor's growth hundreds of times, and decide whether there is any. A full layer can jam, since a step's products need their whole size in it, which can give a false lack of growth. Growth can be very sensitive to those sizes: making one residue 7% smaller cut one cycle's a hundredfold, and giving fragments that differ only in H their own sizes, in place of one, moved some onsets by over 200 K, in several functionals alike. Growth counts as the film's where it's near its composition, the precursor doesn't go on depositing with its residues, and no one foreign solid stays favoured, with over one atom a nm² of its foreign elements on the face, through all the doses (in unlimited growth, the precursor's) of the last cycle, or of most of the last ones where they swing. One usually is after some dose, so a real film may be impure. Growth doesn't count as self-limited where a longer dose of the precursor, or of a co-reactant with Al or Zn, was found to raise the deposit steeply, to several layers. All four functionals put every checked deposition from a halide, a carbonyl or RuO4 too far uphill, by about half of its enthalpy's mean size, so a lack of growth, or etching, may be false even where they agree. This model missed our pass mark against published processes (70% of each outcome right, and temperatures within 50 K, better than guessing their median and 75% in order). So did an earlier version, whose cases guided its changes. It ran at its own doses, on flat faces, and is fitted to no case, but wasn't built blind to any. Growth counted, self-limited or not, at any temperature that the paper tried, unless one foreign solid stayed favoured. The figures are rev-vdW-DF2's. Its new cases are too few for a pass. Of 6 processes that grew the metal, it grew it in 3, but all of those are just old cases with one more dose. In 6 that grew an oxide or a nitride, it grew no metal, but nothing else either. For 7 precursors, its temperatures of decomposition were a mean 219 K from the published ones (42% of the absolute temperature; +162 K with its sign), or 120 K (23%; +40 K) if their carbon can become graphite, against 85 K for guessing their median. Many of the published ones are only upper bounds, and one is disputed. On the old cases, which are no test of the changes, it grew the metal in 19 of the 24 that did (RPBE in 4, and rev-vdW-DF2 in 2 if every adsorbate crowds every other), and wrongly in 3 of the 11 that didn't. It was off by 78 K (16%; +58 K) in 18 lowest reported temperatures of growth, against 47 K for guessing, and by 267 K (50%; +255 K) in 8 of decomposition, or 126 K (24%; +37 K) with graphite, against 86 K. Temperatures outside 50 to 650 °C count as those ends, and without graphite 9 of the 15 precursors didn't decompose below 650 °C. Most of the processes that grew the metal burn the ligands of Ru, Rh or Ir, and none confirms the model's growth from a chloride, or of a silicide or an aluminide. The model also missed our pass mark on published processes for Co, Cu, Ni, Pt, W and four nitrides, with no silicide or aluminide among them. They were listed beforehand, but the model was then changed after runs on closely related cycles, and a few weren't calculated. In rev-vdW-DF2 it grew the metal in 13 of 15 that did (7 if every adsorbate crowds every other, and 4 in RPBE), though two of those were only a Cu precursor's own decomposition. The count stayed at 13 until more of nitrogen's steps were added, which made it 14, but that came after these results had been seen, so the gain is no test. It grew the metal in just 2 of 12 more that had been set aside as poorer tests. It grew a conducting nitride in 2 of 10 that did, and only from 450 °C. Of 28 that gave an oxide, another nitride or nothing, it wrongly grew the conductor in 11 (4 with that crowding), and nothing in 14. With O₂ or O₃ as the only co-reactant, all 12 processes of Co, Cu, Ni and W really gave oxides, but it gave the metal in 7. It was off by a mean 122 K (23% of the absolute temperature; +89 K with its sign) in 11 lowest reported temperatures of growth, most of all on the nitrides, against 79 K for guessing their median. In 11 temperatures of decomposition, many only bounds and none on Cu or Ni, it was off by 264 K (51%; +264 K), or 135 K (26%; +84 K) with graphite, against 66 K. Those figures count as 650 °C the 2 that didn't grow below that, and the 7 that didn't decompose (1 with graphite)."], "members": [{"member": "Si2Cl6 and then H2", "note": "The precursor's carbon has no sink in the model's main runs, so any that stays shuts the face, and limits the growth by assumption. A lack of deposition by the precursor alone, or a window's upper end, is therefore no sign that it's stable. In the other limit, if its carbon can also become graphite with no barrier, which may be too easy, the precursor alone first goes on depositing at 400 °C in rev-vdW-DF2. Only bare C atoms and chains become graphite, so any other fragments can jam the face, and delay that by over 100 K. Near or below the simulated amounts of Cl*, DFT's layers rebuild the face or react, so their saturation is unsure, and a real face may go on reacting.", "rev-vdW-DF2": 0.0, "r²SCAN+rVV10": 0.0, "optB88-vdW": 0.0, "RPBE": 0.0}, {"member": "Si2H6", "note": "The precursor's carbon has no sink in the model's main runs, so any that stays shuts the face, and limits the growth by assumption. A lack of deposition by the precursor alone, or a window's upper end, is therefore no sign that it's stable. In the other limit, if its carbon can also become graphite with no barrier, which may be too easy, the precursor alone first goes on depositing at 400 °C in rev-vdW-DF2. Only bare C atoms and chains become graphite, so any other fragments can jam the face, and delay that by over 100 K.", "rev-vdW-DF2": 0.0, "r²SCAN+rVV10": 0.0, "optB88-vdW": 0.0, "RPBE": 0.0}, {"member": "Si3H8", "note": "The precursor's carbon has no sink in the model's main runs, so any that stays shuts the face, and limits the growth by assumption. A lack of deposition by the precursor alone, or a window's upper end, is therefore no sign that it's stable. In the other limit, if its carbon can also become graphite with no barrier, which may be too easy, the precursor alone first goes on depositing at 400 °C in rev-vdW-DF2. Only bare C atoms and chains become graphite, so any other fragments can jam the face, and delay that by over 100 K.", "rev-vdW-DF2": 0.0, "r²SCAN+rVV10": 0.0, "optB88-vdW": 0.0, "RPBE": 0.0}, {"member": "SiCl4 and then H2", "note": "The precursor's carbon has no sink in the model's main runs, so any that stays shuts the face, and limits the growth by assumption. A lack of deposition by the precursor alone, or a window's upper end, is therefore no sign that it's stable. In the other limit, if its carbon can also become graphite with no barrier, which may be too easy, the precursor alone first goes on depositing at 400 °C in rev-vdW-DF2. Only bare C atoms and chains become graphite, so any other fragments can jam the face, and delay that by over 100 K. Near or below the simulated amounts of Cl*, DFT's layers rebuild the face or react, so their saturation is unsure, and a real face may go on reacting.", "rev-vdW-DF2": 0.0, "r²SCAN+rVV10": 0.0, "optB88-vdW": 0.0, "RPBE": 0.0}, {"member": "SiH2Cl2", "note": "The precursor's carbon has no sink in the model's main runs, so any that stays shuts the face, and limits the growth by assumption. A lack of deposition by the precursor alone, or a window's upper end, is therefore no sign that it's stable. In the other limit, if its carbon can also become graphite with no barrier, which may be too easy, the precursor alone first goes on depositing at 400 °C in rev-vdW-DF2. Only bare C atoms and chains become graphite, so any other fragments can jam the face, and delay that by over 100 K. Near or below the simulated amounts of Cl*, DFT's layers rebuild the face or react, so their saturation is unsure, and a real face may go on reacting.", "rev-vdW-DF2": 0.0, "r²SCAN+rVV10": 0.0, "optB88-vdW": 0.0, "RPBE": 0.0}, {"member": "SiH2I2", "note": "The precursor's carbon has no sink in the model's main runs, so any that stays shuts the face, and limits the growth by assumption. A lack of deposition by the precursor alone, or a window's upper end, is therefore no sign that it's stable. In the other limit, if its carbon can also become graphite with no barrier, which may be too easy, the precursor alone first goes on depositing at 400 °C in rev-vdW-DF2. Only bare C atoms and chains become graphite, so any other fragments can jam the face, and delay that by over 100 K. ", "rev-vdW-DF2": 0.0, "r²SCAN+rVV10": 0.0, "optB88-vdW": 0.0, "RPBE": 0.0}, {"member": "SiH3CH3", "note": "The precursor's carbon has no sink in the model's main runs, so any that stays shuts the face, and limits the growth by assumption. A lack of deposition by the precursor alone, or a window's upper end, is therefore no sign that it's stable. In the other limit, if its carbon can also become graphite with no barrier, which may be too easy, the precursor alone first goes on depositing at 400 °C in rev-vdW-DF2. Only bare C atoms and chains become graphite, so any other fragments can jam the face, and delay that by over 100 K.", "rev-vdW-DF2": 0.0, "r²SCAN+rVV10": 0.0, "optB88-vdW": 0.0, "RPBE": 0.0}, {"member": "SiH3Cl", "note": "The precursor's carbon has no sink in the model's main runs, so any that stays shuts the face, and limits the growth by assumption. A lack of deposition by the precursor alone, or a window's upper end, is therefore no sign that it's stable. In the other limit, if its carbon can also become graphite with no barrier, which may be too easy, the precursor alone first goes on depositing at 400 °C in rev-vdW-DF2. Only bare C atoms and chains become graphite, so any other fragments can jam the face, and delay that by over 100 K. Near or below the simulated amounts of Cl*, DFT's layers rebuild the face or react, so their saturation is unsure, and a real face may go on reacting.", "rev-vdW-DF2": 0.0, "r²SCAN+rVV10": 0.0, "optB88-vdW": 0.0, "RPBE": 0.0}, {"member": "SiH3N(CH3)2", "note": "The precursor's carbon has no sink in the model's main runs, so any that stays shuts the face, and limits the growth by assumption. A lack of deposition by the precursor alone, or a window's upper end, is therefore no sign that it's stable. In the other limit, if its carbon can also become graphite with no barrier, which may be too easy, the precursor alone first goes on depositing at 400 °C in rev-vdW-DF2. Only bare C atoms and chains become graphite, so any other fragments can jam the face, and delay that by over 100 K.", "rev-vdW-DF2": 0.0, "r²SCAN+rVV10": 0.0, "optB88-vdW": 0.0, "RPBE": 0.0}, {"member": "SiH4", "note": "The precursor's carbon has no sink in the model's main runs, so any that stays shuts the face, and limits the growth by assumption. A lack of deposition by the precursor alone, or a window's upper end, is therefore no sign that it's stable. In the other limit, if its carbon can also become graphite with no barrier, which may be too easy, the precursor alone first goes on depositing at 400 °C in rev-vdW-DF2. Only bare C atoms and chains become graphite, so any other fragments can jam the face, and delay that by over 100 K.", "rev-vdW-DF2": 0.0, "r²SCAN+rVV10": 0.0, "optB88-vdW": 0.0, "RPBE": 0.0}, {"member": "SiH4 and then H2", "note": "The precursor's carbon has no sink in the model's main runs, so any that stays shuts the face, and limits the growth by assumption. A lack of deposition by the precursor alone, or a window's upper end, is therefore no sign that it's stable. In the other limit, if its carbon can also become graphite with no barrier, which may be too easy, the precursor alone first goes on depositing at 400 °C in rev-vdW-DF2. Only bare C atoms and chains become graphite, so any other fragments can jam the face, and delay that by over 100 K. Whether the film grows up to 400 °C in rev-vdW-DF2 is reversed if a metal atom can join or leave the film with one halogen, as at a kink.", "rev-vdW-DF2": 0.0, "r²SCAN+rVV10": 0.0, "optB88-vdW": 0.0, "RPBE": 0.0}, {"member": "SiHCl3 and then H2", "note": "The precursor's carbon has no sink in the model's main runs, so any that stays shuts the face, and limits the growth by assumption. A lack of deposition by the precursor alone, or a window's upper end, is therefore no sign that it's stable. In the other limit, if its carbon can also become graphite with no barrier, which may be too easy, the precursor alone first goes on depositing at 400 °C in rev-vdW-DF2. Only bare C atoms and chains become graphite, so any other fragments can jam the face, and delay that by over 100 K. Near or below the simulated amounts of Cl*, DFT's layers rebuild the face or react, so their saturation is unsure, and a real face may go on reacting.", "rev-vdW-DF2": 0.0, "r²SCAN+rVV10": 0.0, "optB88-vdW": 0.0, "RPBE": 0.0}]}]}